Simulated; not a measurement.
{"formula": "BeS", "space_group": "F-43m", "property": "relaxed structure and ground state", "method": {"name": "r²SCAN0", "program": "dft", "in_general": "The crystal is relaxed with density functional theory in a plane-wave PAW code, using r²SCAN0, a hybrid of r²SCAN with a quarter of exact exchange, with spin. DFT starts from a learned potential's guess (PET-MAD or PET-OMat) where that lies near the starting structure, and from the starting structure too where the guess goes far. A few collinear magnetic orders are tried wherever a moment survives, and the relaxation keeps the starting symmetry unless such an order lowers it. All this is at 0 K, for perfectly ordered crystals, without zero-point energy, spin–orbit coupling, a Hubbard U or long-range dispersion forces. Here r²SCAN relaxes each crystal first and searches its magnetic orders. r²SCAN0 then relaxes it again on a coarser k-mesh, and its energy is corrected to the usual mesh by the change that r²SCAN shows between the two. In HSE06, where we tested it, that leaves an error of about 2 meV per atom in an insulator, and up to 20 in a metal. Where both functionals give a crystal no moments and a gap of over 0.15 eV, and r²SCAN shows that the coarser mesh displaces its structure, that is corrected in the same way."}, "structure": {"cell": {"a": 4.856}, "sites": [["Be", "4a", 0, 0, 0], ["S", "4c", 0.25, 0.25, 0.25]], "relaxed_in": "r²SCAN0", "starting_structure": "a measured one from the Crystallography Open Database", "before_relaxation": {"space_group": "F-43m", "cell": {"a": 4.85}, "sites": [["Be", "4a", 0, 0, 0], ["S", "4c", 0.25, 0.25, 0.25]]}}, "values": {"volume_Å3_per_atom": 14.32, "density_g_per_cm3": 2.38, "formation_energy_eV_per_atom": -1.284, "band_gap_eV": 5.04, "least_direct_gap_eV": 7.9, "magnetic_order": "none"}, "measured": ["Measured at an unlisted temperature: a = 4.850 Å (Wyckoff, Crystal Structures, volume 1, 1963; COD 9008836). That cell is probably in the old kX units, and so may be 0.2% too short. The relaxed volume is 0.4% larger."], "notes_on_the_results": {"notes": ["Relaxed BeS: space group F-43m, 2 atoms in the primitive cell, 14.32 Å³ per atom, 2.38 g/cm³", "Neighbours: Be has 4 S at 2.10 Å [BeS₄ tetrahedron]. S has 4 Be at 2.10 Å. The shortest Be–Be distance is 3.43 Å.", "Formation energy: −1.284 eV per atom, from hcp Be (space group P6_3/mmc) and orthorhombic S₈ (space group Fddd).", "Magnetism: no moments.", "r²SCAN had relaxed the crystal to 14.43 Å³ per atom.", "Band gap (r²SCAN0): 5.04 eV, indirect, from Γ to X. The least direct gap is 7.90 eV, at a point near k = (0.09, 0.03, 0). On this structure r²SCAN's gap is 3.57 eV, and its least direct gap is 6.21 eV. Here k is in the reciprocal axes of the conventional cell."]}, "run_times": {"this_calculation": ["r²SCAN single point, 4 runs (2 atoms): from 1 s (7×7×7 k-mesh, spin-polarised) to 2 s (11×11×11 k-mesh) on 4 vCPUs (Intel Xeon), summing to 5 s.", "r²SCAN relaxation (2 atoms, 7×7×7 k-mesh, 2 steps): 2 s on 4 vCPUs (AMD EPYC).", "r²SCAN0 relaxation (2 atoms, 5×5×5 k-mesh, 4 steps): 12 s on 16 vCPUs (AMD EPYC).", "r²SCAN single point with band energies, 4 runs (2 atoms, 7×7×7 k-mesh): from 1 s (bands at 73 k-points) to 1 s (bands at 11 k-points) on 4 vCPUs (Intel Xeon), summing to 4 s.", "r²SCAN0 single point with band energies (2 atoms, 6×6×6 k-mesh, bands at 2 k-points): 6 s on 16 vCPUs (Intel Xeon).", "Together these used 5.5 vCPU-minutes."]}}